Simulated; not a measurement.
{"formula": "CdZn4Se5", "space_group": "R3m", "property": "second-order optical susceptibility", "method": {"name": "r²SCAN perturbation theory to third order, for the electrons at low frequency with the ions held", "program": "The DFT code, with our own scripts for the figures over directions", "known_error": "In our tests on CdTe, ZnGeP₂, GaAs and ZnO, whose gaps in r²SCAN are under 1.5 eV, the largest entries were 1.2, 1.2, 1.35 and 3.2 times those measured with infrared light (ZnO's by Zu et al., arXiv:2304.14532), and a smaller entry was far rougher."}, "notes": ["The response has local fields but no excitons, and keeps r²SCAN's own gap, which is about 1.4 eV on its k-mesh, though a mesh can miss the band edges.", "d is half of χ⁽²⁾, in Voigt's notation with x along a and z along c. Symmetry, and Kleinman's at low frequency, gives the entries that aren't listed, and all change sign in the inverted crystal.", "A powder's d is Kurtz and Perry's root mean square over orientations, which ignores phase matching. The largest d is a size, without its sign.", "The remaining notes are on the crystal's structure and ground state.", "The gap in r²SCAN is typically 20 to 30% too narrow, by our tests."], "caution": "The crystal's structure or ground state is in some doubt; see the notes after the results.", "structure": {"cell": {"a": 4.061, "c": 50.14}, "sites": [["Cd", "3a", 0, 0, 0], ["Zn", "3a", 0, 0, 0.1979], ["Zn", "3a", 0, 0, 0.4018], ["Zn", "3a", 0, 0, 0.5958], ["Zn", "3a", 0, 0, 0.7998], ["Se", "3a", 0, 0, 0.0526], ["Se", "3a", 0, 0, 0.2468], ["Se", "3a", 0, 0, 0.4507], ["Se", "3a", 0, 0, 0.6445], ["Se", "3a", 0, 0, 0.8487]], "relaxed_in": "r²SCAN", "starting_structure": "a calculated one from the Alexandria database"}, "values": {"powder_d_pm_per_V": 21.5, "largest_d_with_pump_and_harmonic_polarised_alike_pm_per_V": 33.7, "light_polarised_for_that_d": "along c", "d_pm_per_V": {"d33": 33.7, "d22": -20.1, "d31": -13.5}, "refractive_indices_for_light_polarised": {"across c": 2.541, "along c": 2.558}, "miller_ratio_pm_per_V": 0.13}, "ground_state": {"method": "r²SCAN", "program": "dft", "energy_above_hull_meV_per_atom": 17, "magnetic_order": "none"}, "notes_on_the_results": {"notes": ["Miller's ratio is the powder's d over the cube of the mean linear susceptibility. The run bounds its own numerical error at 0.02 pm/V in an entry of d.", "The remaining notes are on the crystal's structure and ground state.", "Another structure of this formula, one from the Materials Project in space group I-4m2, lies 8 meV per atom below the crystal."]}, "run_times": {"this_property": ["r²SCAN DFPT Raman tensors and χ⁽²⁾ with their ground state (10 atoms, 49 k-points, 392-point k-mesh for the density and further k-points of its own for the field's response): 7.6 min on 16 vCPUs (AMD EPYC)."]}}